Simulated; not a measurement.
{"formula": "LaSnSb", "space_group": "Cmcm", "property": "electric field gradients and quadrupole couplings", "method": {"name": "r²SCAN+rVV10", "program": "dft", "known_error": "In our tests on 74 crystals, 83 quadrupole couplings of various elements lay typically 10% from the measured ones, and within 25% four times in five, though small ones can be far off."}, "notes": ["The gradients are for atoms at rest. Vzz is the tensor's principal value of largest size. A coupling is the size of eQVzz/h, for the isotope's tabulated quadrupole moment Q (Stone, IAEA, INDC(NDS)-0833, 2021).", "Spin–orbit coupling is left out, which can move the gradients at and beside Sn and Sb. In our tests it moved some heavy elements' by next to nothing, and Bi's in Bi₂Se₃ by over half."], "caution": "Some of these results are doubtful; see the notes after them.", "structure": {"cell": {"a": 4.563, "b": 17.303, "c": 4.415}, "sites": [["La", "4c", 0, 0.1013, 0.25], ["Sn", "4c", 0, 0.7492, 0.25], ["Sb", "4c", 0, 0.4343, 0.25]], "relaxed_in": "r²SCAN+rVV10", "starting_structure": "a calculated one from the Alexandria database"}, "values": {"sites": {"La": {"Vzz_1e21_V_per_m2": 5.03, "asymmetry": 0.21, "isotope": "139La", "quadrupole_coupling_size_MHz": 25.1, "highest_NQR_line_MHz": 5.35}, "Sn": {"Vzz_1e21_V_per_m2": -17.0, "asymmetry": 0.01}, "Sb": {"Vzz_1e21_V_per_m2": 36.4, "asymmetry": 0.85, "Vzz_axis": "along b", "isotope": "121Sb", "quadrupole_coupling_size_MHz": 478, "highest_NQR_line_MHz": 130}}}, "ground_state": {"method": "r²SCAN+rVV10", "program": "dft", "energy_above_hull_meV_per_atom": 130, "magnetic_order": "none"}, "notes_on_the_results": {"notes": ["By Löwdin's projections, Sb's p orbital along the axis of Vzz holds 0.93 electrons, and the two across it 1.23 each on average. These counts move charge from anions to cations, so they compare only between sites with like neighbours, and to about 0.03 electron. In our tests such counts followed large changes of a gradient, but not always those of about 10%.", "At La and Sn, a coarser mesh of k-points may change the gradient by up to a quarter, or by 0.04 × 10²¹ V/m² where it is small.", "Where the asymmetry is near 1, Vzz's sign and axis say little."]}, "run_times": {"this_property": ["r²SCAN+rVV10 single point with electric field gradients, 2 runs (6 atoms): 12 s (1,188 k-points) and 22 s (2,400 k-points) on 16 vCPUs.", "r²SCAN+rVV10 single point (6 atoms, 512 k-points): 27 s on 4 vCPUs (AMD EPYC).", "Together these used 11 vCPU-minutes."]}}